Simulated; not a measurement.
{"formula": "Li2SrAsH", "space_group": "Cmcm", "property": "refractive index and optical absorption", "method": {"name": "r²SCAN by independent particles, moved to HSE06's gap, without excitons, local fields, phonons or spin–orbit coupling", "program": "dft", "known_error": "In our tests on 54 crystals with direct gaps over 1.2 eV, it missed the refractive index measured below the gap by 3% on average, while Abbe numbers were about a quarter too high, and absorption near the edge was often only half the measured."}, "notes": ["The onsets share the error of HSE06's gap. In our tests on 150 semiconductors to which it gave 1 to 4 eV, HSE06 missed the measured gap by 0.3 eV on average, and was up to about 1 eV too narrow in ionic ones.", "The remaining notes are on the crystal's structure and ground state.", "The gap in r²SCAN is typically 20 to 30% too narrow, by our tests."], "caution": "Some of these results are doubtful; see the notes after them.", "values": {"refractive_index_at_long_wavelengths": 2.56, "electronic_permittivity": 6.54, "refractive_index_at_589_nm": 2.9, "refractive_index_at_589_nm_by_polarisation": {"along a": 2.8, "along b": 2.88, "along c": 3.01}, "birefringence_at_long_wavelengths": 0.136, "birefringence_at_589_nm": 0.21, "abbe_number": null, "onset_of_direct_absorption_at_1_per_μm_eV": 2.26, "onset_above_band_gap_eV": 0.41, "onset_of_direct_absorption_at_10_per_μm_eV": 2.82, "direct_absorption_at_589_nm_per_μm": 0, "efficiency_of_an_ideal_solar_cell_0.5_μm_thick_by_direct_absorption_percent": 13.1}, "structure": {"cell": {"a": 4.236, "b": 11.128, "c": 7.307}, "sites": [["Li", "8f", 0, 0.1662, 0.0625], ["Sr", "4c", 0, 0.4343, 0.25], ["As", "4c", 0, 0.7154, 0.25], ["H", "4a", 0, 0, 0]], "relaxed_in": "r²SCAN", "starting_structure": "a calculated one from the Alexandria database"}, "ground_state": {"method": "r²SCAN", "program": "dft", "energy_above_hull_meV_per_atom": 25, "magnetic_order": "none"}, "notes_on_the_results": {"notes": ["Every transition is moved up by 0.19 eV, which makes the least direct gap 2.16 eV, as in HSE06. The band gap in HSE06 is 1.85 eV, and without phonons nothing is absorbed between the two.", "The transition across r²SCAN's least direct gap, at Γ, is forbidden or nearly so: its Kane energy 2|p|²/m is under 0.01 eV. The first transition at that point whose mean Kane energy is 1 eV or more lies 0.55 eV higher.", "Some polarisation reaches 1 per μm at 2.19 eV, and at 2.84 eV all of them do, a spread of 0.65 eV. By axis, it is first reached at 2.19 eV along a, 2.84 eV along b and 2.46 eV along c.", "Up to 9 eV, the mean ε₂, smoothed by 0.1 eV, has a peak of 11 at 3.9 eV.", "The mean index rises by 0.3567 from 656 to 486 nm, for an Abbe number of 5.3, which doesn't count, since the crystal absorbs at or near those wavelengths.", "Sunlight (AM1.5G) offers 18.3 mA/cm² above the band gap of 1.85 eV, of which a film 500 nm thick on a mirror, with no reflection at its front, absorbs 9.3 by direct transitions. With only the radiative loss of a perfect absorber with that gap, a film's efficiency would be 13.1%. With so indirect a gap a real film also absorbs with a phonon's help, as silicon does, and could be far more efficient.", "Spin–orbit coupling, which is left out, narrows the band gap by 0.08 eV, and may move the onsets by as much. The absorption at 589 nm could then be much stronger."]}, "run_times": {"this_property": ["HSE06 single point with band energies (10 atoms, 48 k-points, bands at 4 k-points): 8 s on 16 vCPUs (AMD EPYC).", "r²SCAN single point with independent-particle optics (10 atoms, 120 k-points, 60-point k-mesh for the optics, 78 bands, k·p interpolation between the k-points): 25 s on 4 vCPUs (Intel Xeon).", "r²SCAN single point with independent-particle optics (10 atoms, 120 k-points, 1 k-point for the optics, 26 empty bands): 10 s on 4 vCPUs (Intel Xeon).", "Together these used 4.5 vCPU-minutes."]}}